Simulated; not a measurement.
{"formula": "C20H13N3OS", "space_group": "P-1", "property": "Bader charges", "method": {"name": "r²SCAN+rVV10, with Bader's analysis of an all-electron density by linearised augmented plane waves (LAPW), on the structure that was relaxed by PAW", "program": "dft", "known_error": "We give no figure for the error by LAPW, which is used since the crystal has a C–C bond under 1.3 Å. How the electrons of a short C–C bond, triple or double, are divided between its two carbons is sensitive to the method and the basis, so those carbons' own charges are less sure than an element's mean."}, "notes": ["Sites are numbered by element in the order of the structure's list, and are given only where an element's atoms differ by 0.05 e or more.", "A Bader charge is not an oxidation state: in a salt it's usually smaller, and in an alloy it also counts how the atoms share the space.", "Our own script averages the atoms' charges, and gives any maximum of the density on a bond between two like atoms of a non-metal or metalloid to those atoms."], "caution": "The crystal's structure or ground state is in some doubt; see the notes after the results.", "values": {"mean_charges_e": {"C": 0.15, "H": 0.05, "O": -1.16, "N": -1.29, "S": 1.48}, "charges_of_unlike_sites_e": {"C1": 0.01, "C2": 0.01, "C3": -0.03, "C4": 0.0, "C5": 0.51, "C6": -0.01, "C7": 0.09, "C8": -0.01, "C9": 0.53, "C10": -0.22, "C11": -0.01, "C12": -0.02, "C13": -0.1, "C14": 0.53, "C15": 0.61, "C16": 0.57, "C17": 0.51, "C18": 0.0, "C19": 0.0, "C20": -0.02, "H1": 0.04, "H2": 0.06, "H3": 0.05, "H4": 0.08, "H5": 0.07, "H6": 0.02, "H7": 0.02, "H8": 0.03, "H9": 0.08, "H10": 0.05, "H11": 0.03, "H12": 0.02, "H13": 0.03, "N1": -1.32, "N2": -1.34, "N3": -1.21}, "mean_basin_volumes_Å3": {"C": 10.3, "H": 6.3, "O": 14.0, "N": 16.1, "S": 19.4}}, "structure": {"cell": {"a": 8.77, "b": 8.965, "c": 10.227, "alpha": 112.13, "beta": 91.66, "gamma": 91.9}, "sites": [["C", "2i", 0.0172, 0.2297, 0.1462], ["C", "2i", 0.0275, 0.5262, 0.2533], ["C", "2i", 0.0763, 0.3814, 0.1572], ["C", "2i", 0.091, 0.6813, 0.2578], ["C", "2i", 0.088, 0.4885, 0.6559], ["C", "2i", 0.1009, 0.8205, 0.3824], ["C", "2i", 0.0975, 0.7893, 0.7699], ["C", "2i", 0.1496, 0.6934, 0.136], ["C", "2i", 0.1513, 0.6442, 0.6689], ["C", "2i", 0.1634, 0.9391, 0.7822], ["C", "2i", 0.1729, 0.9614, 0.3862], ["C", "2i", 0.2212, 0.8346, 0.1382], ["C", "2i", 0.2279, 0.0639, 0.7888], ["C", "2i", 0.2376, 0.968, 0.2652], ["C", "2i", 0.3186, 0.1935, 0.7804], ["C", "2i", 0.3921, 0.461, 0.8625], ["C", "2i", 0.4058, 0.1086, 0.1679], ["C", "2i", 0.4258, 0.1569, 0.6745], ["C", "2i", 0.4822, 0.72, 0.3351], ["C", "2i", 0.5015, 0.4358, 0.7617], ["H", "2i", 0.0618, 0.1234, 0.0675], ["H", "2i", 0.0562, 0.8169, 0.4785], ["H", "2i", 0.1382, 0.5901, 0.0369], ["H", "2i", 0.1637, 0.3836, 0.0848], ["H", "2i", 0.1829, 0.0677, 0.4827], ["H", "2i", 0.2637, 0.8398, 0.0415], ["H", "2i", 0.3338, 0.1129, 0.0801], ["H", "2i", 0.3781, 0.5814, 0.9405], ["H", "2i", 0.3983, 0.7444, 0.4155], ["H", "2i", 0.4349, 0.0326, 0.6038], ["H", "2i", 0.4261, 0.4644, 0.239], ["H", "2i", 0.4754, 0.003, 0.1306], ["H", "2i", 0.4813, 0.2163, 0.2112], ["O", "2i", 0.3167, 0.1073, 0.2816], ["N", "2i", 0.1534, 0.3667, 0.5549], ["N", "2i", 0.2623, 0.6358, 0.5791], ["N", "2i", 0.3017, 0.3445, 0.8739], ["S", "2i", 0.2797, 0.4469, 0.4877]], "relaxed_in": "r²SCAN+rVV10", "starting_structure": "a measured one from the Crystallography Open Database"}, "ground_state": {"method": "r²SCAN+rVV10", "program": "dft", "energy_above_hull_meV_per_atom": 297, "magnetic_order": "none"}, "notes_on_the_results": {"notes": ["The remaining notes are on the crystal's structure and ground state.", "Its volume ends 6% smaller than in the measured structure from which it began. The calculation leaves out thermal and zero-point expansion.", "In our tests on crystals of molecules, so narrow a gap in r²SCAN+rVV10 was typically 25 to 40% narrower than HSE06's, which may itself be too narrow."]}, "run_times": {"this_property": ["r²SCAN+rVV10 all-electron LAPW single point with Bader charges (76 atoms, 72 k-points): 15 min on 16 vCPUs (Intel Xeon)."]}}